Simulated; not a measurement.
{"formula": "Bi2CdS4", "space_group": "C2/m", "property": "relaxed structure and ground state", "method": {"name": "r²SCAN", "program": "VASP 6.6.1", "in_general": "The crystal is relaxed with density functional theory in VASP, a plane-wave PAW code, using r²SCAN, a meta-GGA functional, with spin. DFT starts from a learned potential's guess (PET-MAD or PET-OMat) where that lies near the starting structure, and from the starting structure too where the guess goes far. A few collinear magnetic orders are tried wherever a moment survives, and the relaxation keeps the starting symmetry unless such an order lowers it. All this is at 0 K, for perfectly ordered crystals, without zero-point energy, spin–orbit coupling, a Hubbard U or long-range dispersion forces. VASP gives the energies, forces and stresses, and our own optimiser moves the atoms and the cell, with the stress corrected for the finite cutoff.", "caveats": ["Spin–orbit coupling, which is left out, may narrow this gap. In our tests on 266 insulators with bismuth, pooled over methods from PBE and r²SCAN to hybrids and G₀W₀, it took 0.45 eV off the gap in the median, and up to 1.7."]}, "structure": {"cell": {"a": 13.148, "b": 3.995, "c": 14.893, "beta": 115.92}, "sites": [["Bi", "4i", 0.2184, 0, 0.3694], ["Bi", "4i", 0.3491, 0, 0.1379], ["Cd", "2a", 0, 0, 0], ["Cd", "2c", 0, 0, 0.5], ["S", "4i", 0.0035, 0, 0.174], ["S", "4i", 0.1739, 0, 0.6794], ["S", "4i", 0.3353, 0, 0.9574], ["S", "4i", 0.3896, 0, 0.5524]], "relaxed_in": "r²SCAN", "starting_structure": "a calculated one from the Open Quantum Materials Database", "before_relaxation": {"space_group": "C2/m", "cell": {"a": 13.383, "b": 4.022, "c": 14.665, "beta": 116.51}, "sites": [["Bi", "4i", 0.2178, 0, 0.3686], ["Bi", "4i", 0.3482, 0, 0.1395], ["Cd", "2a", 0, 0, 0], ["Cd", "2c", 0, 0, 0.5], ["S", "4i", 0.0026, 0, 0.1753], ["S", "4i", 0.1722, 0, 0.6798], ["S", "4i", 0.332, 0, 0.9537], ["S", "4i", 0.389, 0, 0.5576]]}}, "values": {"volume_Å3_per_atom": 25.13, "density_g_per_cm3": 6.22, "formation_energy_eV_per_atom": -0.533, "cohesive_energy_eV_per_atom": 3.01, "band_gap_eV": 1.72, "least_direct_gap_eV": 1.88, "magnetic_order": "none"}, "notes_on_the_results": {"notes": ["Relaxed Bi₂CdS₄: space group C2/m, 14 atoms in the primitive cell, 25.13 Å³ per atom, 6.22 g/cm³", "Neighbours: Bi1 has 6 S at 2.67 to 3.04 Å [BiS₆ octahedron, uneven bonds, angles 85 to 97°]. Bi2 has 5 S (1 at 2.61, 2 at 2.73 and 2 at 2.98 Å) [2 more S at 3.49 Å]. Cd1 and Cd2 have 6 S at 2.57 to 2.81 Å [CdS₆ octahedron, angles 84 to 96°]. S1 has 1 Cd at 2.57 Å and 3 Bi (2 at 2.73 and 1 at 3.04 Å). S2 has 1 Cd at 2.65 Å and 2 Bi at 2.72 Å. S3 has 3 Bi (1 at 2.61 and 2 at 2.98 Å) and 2 Cd at 2.81 Å. S4 has 3 Bi (1 at 2.67 and 2 at 2.97 Å) and 2 Cd at 2.77 Å. The shortest Bi–Cd distance is 3.90 Å, Bi–Bi 3.99 Å and Cd–Cd 3.99 Å.", "Formation energy: −0.533 eV per atom, from rhombohedral Bi (space group R-3m), hcp Cd (space group P6_3/mmc) and orthorhombic S₈ (space group Fddd).", "Magnetism: no moments survive from a start with parallel spins.", "Band gap (r²SCAN): 1.72 eV, indirect, from a point near k = (0, 0.16, 0.48) to a point near k = (0.66, 0, 0.01). The least direct gap is 1.88 eV, at a point near k = (0.66, 0, −0.02). Spin–orbit coupling, which is left out, may narrow this gap. In our tests on 266 insulators with bismuth, pooled over methods from PBE and r²SCAN to hybrids and G₀W₀, it took 0.45 eV off the gap in the median, and up to 1.7. Here k is in the reciprocal axes of the conventional cell."]}, "run_times": {"this_calculation": ["The learned potential PET-MAD, first guess at the structure, which DFT may not use (14 atoms): 14 s on 4 vCPUs (AMD EPYC).", "VASP, r²SCAN single point (14 atoms, 25 k-points, spin-polarised, light settings): 5.1 min on 4 vCPUs (Intel Xeon).", "The learned potential PET-OMat, finite-difference Hessian to precondition DFT's relaxation, 2 runs (14 atoms): 9 to 19 s each on 4 vCPUs (Intel Xeon).", "VASP, r²SCAN relaxation, 2 runs (14 atoms): 5.9 min (25 k-points, 5 steps) and 6.5 min (80 k-points, 3 steps) on 16 vCPUs.", "VASP, r²SCAN single point with band energies (14 atoms, 36 k-points, bands at 213 k-points): 9.9 min on 16 vCPUs (Intel Xeon).", "Together these used 6.4 vCPU-hours."]}}